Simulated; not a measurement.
{"formula": "La5Re2O12", "space_group": "C2/m", "property": "electric field gradients and quadrupole couplings", "method": {"name": "r²SCAN", "program": "dft", "known_error": "In our tests on 74 crystals, none a known magnet or with a U, 83 quadrupole couplings lay typically 10% from the measured ones, but small ones can be far off, and in four salts with nearly degenerate d orbitals Fe's Mössbauer splittings were mostly 1.6 to 3 times too large."}, "notes": ["The gradients are for atoms at rest. Vzz is the tensor's principal value of largest size. A coupling is the size of eQVzz/h, for the isotope's tabulated quadrupole moment Q (Stone, IAEA, INDC(NDS)-0833, 2021). A site's number counts its element's sites in the structure's order. The gradients are calculated with harder PAW data than usual, which can change the gradients at elements other than Re by about a tenth.", "Spin–orbit coupling is left out, which can move the gradients at and beside Re. In our tests it moved some heavy elements' by next to nothing, and Bi's in Bi₂Se₃ by over half.", "The gradients are those of the magnetic state, whose order, uneven filling of the orbitals or slight distortion can give a site a gradient or an asymmetry that the structure's symmetry forbids. Where it makes a site's atoms differ, the largest is given. An NQR line leaves out the hyperfine field of that order, which would split it.", "The remaining notes are on the crystal's structure and ground state.", "The magnetic orders were compared without spin–orbit coupling, which is strong on Re, and can change which is lowest.", "r²SCAN can choose the wrong magnetic order, or give one to a crystal that really has none."], "caution": "The crystal's structure or ground state is in some doubt; see the notes after the results.", "values": {"sites": {"La1": {"Vzz_1e21_V_per_m2": -21.8, "asymmetry": 0.43, "isotope": "139La", "quadrupole_coupling_size_MHz": 109, "highest_NQR_line_MHz": 22.8}, "La2": {"Vzz_1e21_V_per_m2": 5.09, "asymmetry": 0.38, "isotope": "139La", "quadrupole_coupling_size_MHz": 25.4, "highest_NQR_line_MHz": 5.36}, "La3": {"Vzz_1e21_V_per_m2": 7.31, "asymmetry": 0.33, "isotope": "139La", "quadrupole_coupling_size_MHz": 36.4, "highest_NQR_line_MHz": 7.72}, "Re": {"Vzz_1e21_V_per_m2": 27.8, "asymmetry": 0.55, "Vzz_axis": "along c", "isotope": "187Re", "quadrupole_coupling_size_MHz": 1303, "highest_NQR_line_MHz": 371}, "O1": {"Vzz_1e21_V_per_m2": -7.65, "asymmetry": 0.42, "isotope": "17O", "quadrupole_coupling_size_MHz": 4.73, "highest_NQR_line_MHz": 1.38}, "O2": {"Vzz_1e21_V_per_m2": 5.92, "asymmetry": 0.47, "isotope": "17O", "quadrupole_coupling_size_MHz": 3.66, "highest_NQR_line_MHz": 1.06}, "O3": {"Vzz_1e21_V_per_m2": -1.38, "asymmetry": 0.13, "isotope": "17O", "quadrupole_coupling_size_MHz": 0.851, "highest_NQR_line_MHz": 0.255}, "O4": {"Vzz_1e21_V_per_m2": -4.17, "asymmetry": 0.6, "isotope": "17O", "quadrupole_coupling_size_MHz": 2.58, "highest_NQR_line_MHz": 0.729}}}, "structure": {"cell": {"a": 13.101, "b": 5.787, "c": 7.988, "beta": 107.86}, "sites": [["La", "2a", 0, 0, 0], ["La", "4i", 0.3098, 0, 0.146], ["La", "4i", 0.3142, 0, 0.6686], ["Re", "4h", 0, 0.2143, 0.5], ["O", "4i", 0.0013, 0, 0.695], ["O", "4i", 0.4991, 0, 0.3392], ["O", "8j", 0.1564, 0.2508, 0.0787], ["O", "8j", 0.1562, 0.2455, 0.5762]], "relaxed_in": "r²SCAN", "starting_structure": "a calculated one from the Alexandria database"}, "ground_state": {"method": "r²SCAN", "program": "dft", "energy_above_hull_meV_per_atom": 41, "magnetic_order": "antiferromagnetic"}, "notes_on_the_results": {"notes": ["By Löwdin's projections, Re's d orbitals hold 4.96 electrons, and dxy + dx²−y² − (dxz + dyz)/2 − dz² is +0.15, with z along the axis of Vzz. These counts move charge from anions to cations, so they compare only between sites with like neighbours, and to about 0.03 electron. A positive imbalance makes Vzz more positive, but uneven p orbitals, which aren't counted, often outweigh it.", "The remaining notes are on the crystal's structure and ground state.", "Without a U, the gap in r²SCAN of a compound with moments on an open d shell can be several times too narrow."]}, "run_times": {"this_property": ["r²SCAN single point with electric field gradients (38 atoms, 72 k-points, spin-polarised, 800 eV cutoff): 9.6 min on 16 vCPUs (Intel Xeon).", "r²SCAN single point (38 atoms, 72 k-points, spin-polarised): 3.0 min on 16 vCPUs (Intel Xeon).", "Together these used 3.4 vCPU-hours."]}}